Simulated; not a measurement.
{"formula": "Cu", "space_group": "Fm-3m", "property": "barrier to an atom's migration", "of": {"atom": "Cu", "mechanism": "interstitial", "path": "the easiest"}, "method": {"name": "r²SCAN in a supercell, on paths from nudged elastic bands in the learned potential PET-MAD", "program": "The DFT code, with UPET 0.3.1 and ASE 3.30 for the paths", "known_error": "For self-interstitials in our tests, plain r²SCAN was within 0.06 eV of the measured barrier in four pure metals, and 0.8 eV above it in platinum."}, "notes": ["The barrier is the least energy, above the lowest form of one isolated interstitial, at which the hops that were found join into an endless path. The energy to make the interstitial, its binding to other defects, and zero-point motion are left out.", "The supercell has 64 atoms and repeats every 10.1 Å, with the crystal's lattice held. The interstitial is neutral, since the crystal is a metal.", "The potential's own values, the hops' lengths, the neighbours at the saddle and the size corrections come from structures that the learned potential PET-MAD relaxed and DFT didn't. The potential was trained on r²SCAN.", "Each energy has its own size correction, for the strain between the defect and its periodic copies, which the potential finds in a cell of 256 atoms.", "The search follows a limited number of forms and hops, and can miss a lower path.", "Fixed settings of the search for hops, unless a run says otherwise: BFGS relaxes the defect's forms to 0.015 eV/Å or for 150 steps, whichever comes first. A band starts with 5 to 9 images between its ends, and has springs of 1 eV/Å² and the improved tangent. FIRE moves it to 0.3 eV/Å or for 25 steps, and then, with its top image climbing and looser limits for the others, to 0.04 eV/Å or for 80 steps. A band that passes a resting place is split there. A top image that hasn't settled is then moved on its own, by BFGS. A hop is given up if its ends relax to other places, if over 0.12 eV/Å is left on its top image, or if an atom jumps over 2.2 Å between images. In a larger cell BFGS relaxes each form and saddle to 0.01 eV/Å or for 110 steps, with a saddle kept from moving along its band. Any band still running 120 minutes into the search is stopped, and so is any relaxation at 180 minutes.", "Fixed settings of DFT's correction of a hop: it takes up to 10 quasi-Newton steps, which start from the potential's force constants and move no atom over 0.2 Å. They end once the next is predicted to change the energy by under 0.02 eV, or 0.06 after the last that is allowed, and that change is added. A saddle whose first forces reach 0.15 eV/Å (rms) is also tested by a step off it."], "caution": "Some of these results are doubtful; see the notes after them.", "values": {"barrier_eV": 0.12, "path_crosses_the_crystal": "in all three directions", "hops_calculated_in_DFT": [{"between": "form A and form B", "length_Å": 1.03, "direction": "along ⟨100⟩", "saddle_above_the_lowest_form_eV": 0.12}], "energy_above_the_lowest_form_eV": {"form A": 0.0, "form B": 0.09}, "neighbours_of_the_atom_that_moves_farthest": {"at_the_limiting_saddle": "5 Cu at 2.16 to 2.33 Å", "nearest_other_atom_there": "Cu at 2.53 Å"}, "size_correction_in_the_barrier_eV": -0.01, "by_the_learned_potential_alone": {"barrier_eV": 0.03, "energies_along_the_limiting_hop_without_size_correction_eV": [0.0, 0.01, 0.02, 0.03, 0.04, 0.04, 0.04], "limiting_hop_bows_by_Å": 0.0}}, "structure": {"cell": {"a": 3.577}, "sites": [["Cu", "4a", 0, 0, 0]], "relaxed_in": "r²SCAN", "starting_structure": "a measured one from the Crystallography Open Database"}, "ground_state": {"method": "r²SCAN", "program": "dft", "energy_above_hull_meV_per_atom": 0, "magnetic_order": "none"}, "notes_on_the_results": {"notes": ["As the potential relaxes it, without DFT, the interstitial can rest in several forms. Form A is a pair of Cu atoms 2.08 Å apart, in place of one on a site of Cu. Form B, which is as low, is at (0.00, 0.00, 0.50), with 6 Cu at 2.15 to 2.21 Å.", "For the lowest interstitial, the limiting saddle and the other form, DFT's energy is that of a structure which the potential relaxed and DFT didn't, since DFT's forces on it were already small.", "On the potential's interstitial and saddle, r²SCAN found forces of 0.03 eV/Å (rms), so small that the energy to be gained by relaxing was only estimated.", "In the supercell the potential has 0.04 eV for the saddle that limits its own easiest path, and on the same structures, with no atom moved, a second potential, PET-OMat, has 0.13 eV.", "The remaining notes are on the crystal's structure and ground state.", "Learned potentials relaxed some other structures of this formula and put them higher, and DFT didn't calculate them, so one may still be lower."]}, "run_times": {"this_property": ["The learned potential PET-MAD, relaxations and nudged elastic bands for an interstitial's hops (65 atoms, at least 1 path, minima and saddles relaxed again with 257 atoms): 2.6 min on 16 vCPUs (AMD EPYC).", "The learned potential PET-MAD, finite-difference Hessian to precondition DFT's steps, 3 runs (65 atoms): 78 to 82 s each on 4 vCPUs (AMD EPYC), summing to 4.0 min.", "r²SCAN single point, 3 runs (65 atoms, 4×4×4 k-mesh): 89 s to 8.1 min each on 16 vCPUs (Intel Xeon), summing to 17 min.", "Together these used 5.6 vCPU-hours."]}}